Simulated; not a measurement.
{"formula": "NiO2", "space_group": "P-3m1", "property": "point defect", "of": {"defect": "interstitial H"}, "method": {"name": "r²SCAN+rVV10 supercell at one k-point, searched from several starting structures in PBEsol, corrected for its size, and set against HSE06's band edges", "program": "VASP 6.6.1, with our DFT code for the band edges and the permittivity, and pydefect 0.10.1 for the correction", "known_error": "This sort of defect wasn't checked systematically, but donors' levels deeper than 0.1 eV were 0.4 eV from measured ones on average, and anion vacancies' 0.6 eV; formation energies were 0.5 eV off for Schottky and Frenkel pairs, nearly all in halides, and a like calculation of neutral oxygen vacancies was 0.8 eV off."}, "notes": ["Charges from +1 to −1 were calculated, in a supercell of 72 atoms whose images lie 9.6 Å apart. There, at one mean-value k-point, away from Γ, VASP relaxed eleven defect structures with PBEsol, and then, with r²SCAN+rVV10, the best at each charge that the defect held. A relaxation stops, often at its first step in the second functional, once it is predicted to gain under 4 meV more in the first or 8 meV in the second, and that gain is counted. One that runs out of steps may have up to 50 meV left. The size correction (after Kumagai and Oba) uses a static permittivity of 4.5 to 17.9 by axis.", "Only the nearest neighbours are listed, so longer bonds may be left out. The host's Ni may turn high-spin beside a defect, which wasn't sought, so lower states may have been missed. In such a compound of Ni, HSE06's gap may be too wide as well as too narrow, and the levels' depths err with it. The edges' error also passes into the formation energies of charged states, and of those with a shallow or localised carrier.", "The remaining notes are on the crystal's structure and ground state.", "The gap in r²SCAN+rVV10 is typically 20 to 30% too narrow, by our tests."], "values": {"host_band_gap_eV": 2.48, "stable_charges": [1, 0], "further_charges_may_be_stable": true, "transition_levels": [{"charges": "+1/0", "above_valence_band_eV": 2.08, "below_conduction_band_eV": 0.4, "kind": "electron localised at the defect"}], "formation_energy_with_fermi_level_at_valence_band_top_eV": {"+1": -1.29, "0": 0.8}, "formation_energy_with_fermi_level_in_mid_gap_eV": -0.05, "growth_for_these_energies": {"chemical_potentials_from_elements_at_0_K_eV": {"H": -1.67}, "in_equilibrium_with": ["the phases into which the crystal would decompose, in its place", "solid Ni₂O₃ (structure by analogy)", "solid NiO(OH) (structure by analogy)"]}, "unpaired_electrons": {"+1": 0, "0": 1}, "capture_of_a_carrier": {"charge_before": 0, "captures": "hole", "zero_phonon_line_eV": 2.08, "relaxation_energy_eV": 0.36, "mean_phonon_energy_meV": 58, "huang_rhys_factor": 6.2, "classical_barrier_to_nonradiative_capture_eV": 2.08, "emission_peak_if_radiative_eV": 1.72, "emission_width_at_300_K_eV": 0.38}}, "structure": {"cell": {"a": 2.772, "c": 4.335}, "sites": [["Ni", "1a", 0, 0, 0], ["O", "2d", "1/3", "2/3", 0.2168]], "relaxed_in": "r²SCAN+rVV10", "starting_structure": "a calculated one from the Materials Project"}, "ground_state": {"method": "r²SCAN+rVV10", "program": "our DFT code", "energy_above_hull_meV_per_atom": 19, "magnetic_order": "none"}, "notes_on_the_results": {"notes": ["Aligned by the mean electrostatic potential, HSE06's valence-band top lies 0.80 eV below r²SCAN+rVV10's, and its conduction-band bottom 0.49 eV above r²SCAN+rVV10's, whose gap is 1.19 eV with the supercell's settings. Unless it is said below, a deep level stays put while those edges move, so its depth changes by that edge's shift.", "At the level (+1/0) the electron is localised on a single Ni (one with 6 O neighbours). Its energy is taken from the orbital that it fills, in the distorted cell with that orbital empty, since r²SCAN would spread it out, and moves with the conduction-band bottom from r²SCAN to HSE06. It isn't known whether the defect can turn negative, since no starting structure put a second electron into the first one's distortion.", "At a charge of +1, it has 1 O at 1.00 Å. At a charge of 0 the defect has the localised electron. 49% of its orbital is on one Ni, with 18% on one O nearby. The Ni's 6 bonds to O, of 1.83 to 1.93 Å, change by between −0.01 and +0.15 Å. Farther out, one H at 2.70 Å moves most, by 0.30 Å outwards.", "By these energies the crystal can't form from O₂ at 1000 K and 1 bar (−1.10 eV for O), so, of the growths that its competing phases allow, the one that needs the least of that gas is taken, whether or not it is the best. These energies put the crystal 8 meV per atom above its competing phases of other formulas, which is within the functional's error, so it is taken as level with them, which narrows the chemical potentials' range or fixes them. From H₂ gas at 1000 K and 1 bar, whatever else that would form, H⁺ costs −2.25 eV with the Fermi level at the valence-band top.", "At a charge of 0 the defect can capture a hole from the valence-band top, which frees 2.08 eV. The atoms then move, by 1.0 amu^½ Å in mass-weighted distance, and give 0.36 eV to phonons, so the emission peaks at 1.72 eV. Of that relaxation, 0.10 eV is the correction for the cell's size, mostly for the ions' polarisation beyond it. The motion and its forces are only those within the cell. By the forces that set off that motion, the phonons' mean energy is 58 meV, and so the Huang–Rhys factor is 6.2. That makes the band 0.34 eV wide at half its height in the cold, and 0.38 eV at 300 K. The two states' parabolas cross 2.1 eV up, which is the classical barrier to capture without light. Any error in HSE06's gap passes into these energies. Stiff modes rule the phonons' mean energy, so the Huang–Rhys factor is a lower bound. In our tests in GaN, this method's emission peaks were 0.15 to 0.9 eV too low.", "Steam and hydrogen's other gaseous compounds are counted only as solids at 0 K, so in a crystal that hydrogen reduces easily the true formation energy is higher. With the Fermi level less than 1.29 eV above the valence-band top its energy is below zero, so it would form until it had pushed the Fermi level back."]}, "run_times": {"this_property": ["Our DFT code, r²SCAN single point, 2 runs (3 atoms): 4 s (384 k-points) and 4 s (1,521 k-points) on 4 vCPUs (AMD EPYC).", "Our DFT code, r²SCAN single point with band energies, 3 runs (3 atoms): from 4 s (384 k-points, bands at 256 k-points) to 4 s (756 k-points, bands at 4 k-points) on 4 vCPUs (AMD EPYC), summing to 12 s.", "Our DFT code, HSE06 single point with band energies (3 atoms, 600 k-points, bands at 5 k-points): 29 s on 16 vCPUs (AMD EPYC).", "Our DFT code, r²SCAN DFPT Γ-point phonons, permittivity and Born charges with their ground state (3 atoms, 847 k-points, further k-points of its own for the field's response): 17 s on 4 vCPUs (AMD EPYC).", "pydefect, finite-size charge corrections, 19 runs: 2 to 4 s each on 4 vCPUs, summing to 44 s.", "Its runs, timed or not, include those on the perfect crystal, and any on an element, but not those behind its hull of competing phases."]}}